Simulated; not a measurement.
{"formula": "BaCoAm2S5", "space_group": "I4/mcm", "property": "orbital make-up of the electronic states", "method": {"name": "r²SCAN, with Löwdin's projections of the states", "program": "our DFT code", "known_error": "In our tests on 61 crystals, our DFT code and VASP agreed within 0.05 eV on a centre and 1 point on a share nine times in ten, but another choice of orbitals often changes a share by 10 to 60% of itself, and typically moves a centre by 0.1 eV, or by 0.3 for an early metal's d and 0.7 for a metal's p."}, "notes": ["Our DFT code projects the states on free atoms' orbitals, made orthogonal by Löwdin's method, and our own script averages over energy, so counts and shares are approximate.", "A shell's centre is the mean energy of the middle 80% of its filled states, over all its element's atoms, and its marks are the means around their 10% and 90% points. Its count includes its share of the bonds, so a formally empty shell has one too.", "Energies are from the Fermi level, and states are counted down to −12 eV, or −17 for Ba 5p, Am 6d and S 3p. A shell may have gaps between its marks, so its centre is a mean and needn't be a level. Weight in a distant band can pull a mark far out, and the centre too.", "In reality the 5f states of Am are much changed by spin–orbit coupling and by correlation, which are left out, so their figures are only a rough guide.", "Densities of states are of both spins, and are converged to about 5%, except beside narrow peaks and in dips. Those at the Fermi level are averaged over about 0.1 eV, so beside a steep edge they take in its tail.", "The rest of the states lies in shells that aren't named, such as most elements' outer s, or in no orbital, as between the atoms. Most metals' empty p shells aren't projected on, so their neighbours' counts and shares take in part of that weight.", "The empty d shell of Ba is projected on for the shares, and not for the counts.", "The d shells of Ba and Am are wide enough to take in part of the neighbours' states, so their weight in the filled states and at the Fermi level can be too high.", "These states are calculated without spin–orbit coupling, which would split Ba 5p.", "The remaining notes are on the crystal's structure and ground state.", "Nearly all the compounds of Am from which the hull is built are copies of like elements' compounds, so a missing competing phase is likelier than usual.", "A partly filled 5f shell has several states in r²SCAN, and a calculation can end in one that is up to 0.1 eV per atom above the lowest, with another gap and another ranking of the magnetic orders. In our tests against measurement, r²SCAN bound trivalent americium too weakly, by about 0.8 eV for each Am atom, and tetravalent by 0.4. So it can make americium divalent where it really isn't.", "The ground state's moments on americium are the spins alone, without the orbital moments that spin–orbit coupling brings. In trivalent americium, the usual kind, the orbital moment cancels the spin, so americium may really have no moment.", "r²SCAN puts the filled 5f levels of americium too high and the empty ones too low, which can close a gap, and then makes its magnetic order unreliable.", "Without a U, r²SCAN can turn an insulating sulfide or selenide with moments into a metal, as r²SCAN did GaV₄S₈ in our tests, though most such metals had no gap in HSE06 either.", "r²SCAN can give a metal moments that are too large, or that the real one lacks, and can choose the wrong order."], "values": {"filled_shells": {"Ba 5p": {"electrons_per_atom": 6.0, "centre_eV": -12.7, "lower_mark_eV": -13.4, "upper_mark_eV": -11.9}, "Co 3d": {"electrons_per_atom": 7.4, "centre_eV": -2.76, "lower_mark_eV": -4.7, "upper_mark_eV": -0.6}, "Am 6d": {"electrons_per_atom": 2.0, "centre_eV": null, "lower_mark_eV": null, "upper_mark_eV": -1.3}, "Am 5f": {"electrons_per_atom": 6.5, "centre_eV": -0.77, "lower_mark_eV": -1.7, "upper_mark_eV": -0.3}, "S 3p": {"electrons_per_atom": 4.7, "centre_eV": -2.81, "lower_mark_eV": -4.6, "upper_mark_eV": -1.0}}, "states_at_the_fermi_level_per_eV_per_atom": 0.76, "mean_states_per_eV_per_atom_in_ranges_from_the_fermi_level": {"−1.5 to 0 eV": 1.35, "−0.3 to 0 eV": 0.88, "0 to 0.3 eV": 0.67, "0 to 1.5 eV": 0.27}, "shares_at_the_fermi_level_percent": {"Am 5f": 70, "S 3p": 19, "Co 3d": 5, "Am 6d": 3, "Ba 5d": 1, "the rest": 2}, "states_at_the_fermi_level_per_eV_per_atom_of_its_element": {"Ba 5d": 0.062, "Co 3d": 0.36, "Am 6d": 0.093, "Am 5f": 2.4, "S 3p": 0.26}}, "structure": {"cell": {"a": 7.774, "c": 13.421}, "sites": [["Ba", "4a", 0, 0, 0.25], ["Co", "4b", 0, 0.5, 0.25], ["Am", "8h", 0.1621, 0.6621, 0], ["S", "4c", 0, 0, 0], ["S", "16l", 0.1476, 0.6476, 0.3642]], "relaxed_in": "r²SCAN", "starting_structure": "a guess, made by putting other elements into another crystal's structure, with its cell estimated from like compounds, by learned potentials and a fit to DFT's volumes"}, "ground_state": {"method": "r²SCAN", "program": "our DFT code", "energy_above_hull_meV_per_atom": 25, "magnetic_order": "ferrimagnetic"}, "notes_on_the_results": {"notes": ["Part of Am 6d lies far down, among the s bands, which pull its lower mark down to −12.8 eV, and can pull its centre too, which comes out at −5.15 eV, so neither is given as a value.", "Within 1.5 eV of the Fermi level the density of states, per eV and atom and averaged over about 0.1 eV, is highest (2.75) at −0.80 eV. It stays above half of that from −1.03 to −0.48 eV. Within 1.5 eV of the Fermi level it is lowest (0.085) at +1.25 eV."]}, "run_times": {"this_property": ["Our DFT code, r²SCAN single point with density of states, 2 runs (18 atoms, 6×6×6 k-mesh, 10×10×10 k-mesh for the density of states, spin-polarised): 2.0 to 4.8 min each on 16 vCPUs.", "Of these, the runs added for the analysis of the shells (methods run: r²SCAN) used 76 vCPU-minutes.", "Of these, the runs added for the analysis of the Fermi level (methods run: r²SCAN) used 33 vCPU-minutes.", "A calculation may also rest on runs that weren't added for it."]}}